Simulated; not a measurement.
{"formula": "CaZn2N2", "space_group": "P-3m1", "property": "refractive index and optical absorption", "method": {"name": "r²SCAN by independent particles, moved to HSE06's gap, without excitons, local fields, phonons or spin–orbit coupling", "program": "dft", "known_error": "In our tests on 54 crystals with direct gaps over 1.2 eV, it missed the refractive index measured below the gap by 3% on average, while Abbe numbers were about a quarter too high, and absorption near the edge was often only half the measured."}, "notes": ["The onsets share the error of HSE06's gap. In our tests on 150 semiconductors to which it gave 1 to 4 eV, HSE06 missed the measured gap by 0.3 eV on average, and was up to about 1 eV too narrow in ionic ones.", "The remaining notes are on the crystal's structure and ground state.", "The gap in r²SCAN is typically 20 to 30% too narrow, by our tests."], "structure": {"cell": {"a": 3.44, "c": 5.977}, "sites": [["Ca", "1a", 0, 0, 0], ["Zn", "2d", "1/3", "2/3", 0.3617], ["N", "2d", "1/3", "2/3", 0.7387]], "relaxed_in": "r²SCAN", "starting_structure": "a calculated one from the Materials Project"}, "values": {"refractive_index_at_long_wavelengths": 2.49, "electronic_permittivity": 6.22, "refractive_index_at_589_nm": 2.77, "refractive_index_at_589_nm_by_polarisation": {"across c": 2.72, "along c": 2.88}, "birefringence_at_long_wavelengths": 0.07, "birefringence_at_589_nm": 0.162, "abbe_number": null, "onset_of_direct_absorption_at_1_per_μm_eV": 1.93, "onset_above_band_gap_eV": 0.03, "onset_of_direct_absorption_at_10_per_μm_eV": 3.17, "direct_absorption_at_589_nm_per_μm": 3.0, "efficiency_of_an_ideal_solar_cell_0.5_μm_thick_by_direct_absorption_percent": 23.5}, "ground_state": {"method": "r²SCAN", "program": "dft", "energy_above_hull_meV_per_atom": 0, "magnetic_order": "none"}, "notes_on_the_results": {"notes": ["Every transition is moved up by 0.76 eV, which makes the least direct gap 1.89 eV, as in HSE06. That is also its band gap.", "The transition across r²SCAN's least direct gap, at Γ, is allowed: its Kane energy 2|p|²/m is 4.25 eV, as a mean over polarisations (6.4 across c and 0.00 along c). That is summed over the 2 transitions within about 0.03 eV of the lowest.", "Some polarisation reaches 1 per μm at 1.91 eV, and at 2.10 eV all of them do, a spread of 0.19 eV. By axis, it is first reached at 1.91 eV across c and 2.10 eV along c.", "Up to 9 eV, the mean ε₂, smoothed, has peaks of 8.2 at 5.8 eV and 5.9 at 7.7 eV.", "Light of 589 nm lies above the direct gap, so the index there is the real part of a complex one, which we haven't tested and which can change fast with the wavelength. The mean index doesn't rise from 656 nm to 486, where it is 2.74 and 2.72, so it has no Abbe number.", "Sunlight (AM1.5G) offers 17.1 mA/cm² above the band gap of 1.89 eV, of which a film 500 nm thick on a mirror, with no reflection at its front, absorbs 16.0. With only the radiative loss of a perfect absorber with that gap, a film's efficiency would be 23.5%."]}, "run_times": {"this_property": ["HSE06 single point (5 atoms, 288 k-points): 7 s on 16 vCPUs (AMD EPYC).", "r²SCAN single point with independent-particle optics, 2 runs (5 atoms, 320 k-points): 5 s (1 k-point for the optics, 13 empty bands) and 69 s (20 empty bands) on 4 vCPUs (AMD EPYC).", "Together these used 6.8 vCPU-minutes."]}}